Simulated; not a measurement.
{"formula": "CsBr", "space_group": "Pm-3m", "property": "sound speeds, the Debye temperature, and rough estimates of the thermal conductivity", "method": {"name": "Christoffel's equation for sound, starting from the crystal as relaxed in r²SCAN+rVV10", "program": "dft", "run_in": "r²SCAN+rVV10", "by_quantity": ["Debye temperature, longitudinal speed of sound, transverse speed of sound: r²SCAN+rVV10, from the elastic constants"], "in_general": "The elastic constants, from strained cells in the ground state's own method, give the speeds and the Debye temperature. Cahill's model gives the conductivity of a glass, and Slack's formula a rough one for the crystal, with no scattering calculated and the anharmonicity guessed from Poisson's ratio. In our test on 51 measured crystals, with r²SCAN's elastic constants, Slack's was typically off by a factor of 2.6, either way. The ground state's own program gives the stresses. Our own scripts fit the elastic constants to them, and apply the published formulas."}, "structure": {"cell": {"a": 4.261}, "sites": [["Cs", "1a", 0, 0, 0], ["Br", "1b", 0.5, 0.5, 0.5]], "relaxed_in": "r²SCAN+rVV10", "starting_structure": "a measured one from the Crystallography Open Database"}, "values": {"longitudinal_sound_speed_of_a_polycrystal_in_km/s": 2.69, "shear_sound_speed_of_a_polycrystal_in_km/s": 1.56, "Debye_mean_of_the_sound_speeds_in_km/s": 1.73, "highest_sound_speed_in_any_direction_in_km/s": 2.71, "lowest_sound_speed_in_any_direction_in_km/s": 1.54, "acoustic_impedance_of_a_polycrystal_in_MRayl": 12.3, "Debye_temperature_from_the_elastic_constants_in_K": 153, "least_lattice_thermal_conductivity_at_300_K_by_Cahill's_model_in_W/(m_K)": 0.28, "lattice_thermal_conductivity_at_300_K_by_Slack's_formula_in_W/(m_K)": 4.0}, "notes_on_the_results": {"notes": ["Sound, from the elastic constants by the DFT code's r²SCAN+rVV10: in a polycrystal 2.69 km/s lengthwise and 1.56 in shear, from a bulk modulus of 18.1 GPa, a shear modulus of 11.2 GPa and a density of 4.57 g/cm³. Its acoustic impedance is 12.3 MRayl.", "The three waves' speeds in km/s are 2.71, 1.54 and 1.54 along a. Over all directions they range from 1.54 to 2.71.", "Debye temperature: 153 K, from a mean speed of 1.73 km/s, which is over the single crystal's directions and weights the slowest waves most.", "Cahill's model gives 0.28 W/(m K) at 300 K for the conductivity that its lattice would have as a glass, which is roughly the least that it could have.", "Slack's formula gives 4 W/(m K) at 300 K, for 2 atoms in the primitive cell and a Grüneisen parameter of 1.47, which is only guessed from Poisson's ratio, 0.24. No scattering of phonons was calculated."]}, "run_times": {"this_calculation": ["r²SCAN+rVV10 relaxation in a fixed cell for the elastic constants, 2 runs (2 atoms, 256 k-points, 1 step): 4 to 5 s each on 4 vCPUs (Intel Xeon)."]}}